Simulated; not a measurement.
{"formula": "KV(SO4)2", "space_group": "R-3", "property": "dielectric response", "method": {"name": "r²SCAN+U (U = 1 eV on V) finite displacements for the vibrations and the Born charges, by forces and Berry phases, and HSE06 perturbation theory for the electronic permittivity, at 0 K, in its magnetic order", "program": "dft", "known_error": "In our tests of this method on magnetic insulators in which HSE06 gave a value, most of them with a U, the electronic permittivity was typically 5% from the measured one (12 crystals, whose mean errors reached 10%), and the static one typically 7% (15, many measured at room temperature, whose mean errors reached 21%)."}, "notes": ["Perturbation theory here doesn't take r²SCAN with spin, so the electronic permittivity is HSE06's, on the same structure.", "The indices and the reflectance, at normal incidence, hold well below the gap and above the vibrations, and the polarisability is by Clausius and Mossotti's relation. A single permittivity is a mean over directions, and the single index and the reflectance follow from the mean electronic permittivity. The principal indices are listed lowest first, and the birefringence is their spread.", "Tensors have x along a and y in the plane of a and b, and a Born tensor is that of the atom at its site's listed position, with a row for each direction of the field. An element's sites are numbered in the structure's order.", "The listed frequencies are harmonic, at Γ and transverse, with each degenerate set given once. Stability away from Γ wasn't calculated.", "The remaining notes are on the crystal's structure and ground state.", "In our tests on oxides, the gap in r²SCAN with a U missed measured ones by 0.5 eV on average, and was about as often too wide as too narrow.", "r²SCAN+U can choose the wrong magnetic order, or give one to a crystal that really has none."], "caution": "The crystal's structure or ground state is in some doubt; see the notes after the results.", "values": {"static_permittivity": 7.17, "electronic_permittivity": 2.7, "ionic_permittivity": 4.47, "refractive_index": 1.64, "principal_refractive_indices": [1.602, 1.661, 1.661], "birefringence": 0.059, "reflectance_below_the_gap": 0.059, "electronic_polarisability_Å3_per_formula_unit": 13.6, "static_permittivity_tensor": [[7.01, 0, 0], [0, 7.01, 0], [0, 0, 7.48]], "electronic_permittivity_tensor": [[2.76, 0, 0], [0, 2.76, 0], [0, 0, 2.57]], "born_charges_e": [{"site": "K", "mean": 1.27, "tensor": [[1.21, 0, 0], [0, 1.21, 0], [0, 0, 1.38]]}, {"site": "V", "mean": 3.81, "tensor": [[4.2, -0.62, 0], [0.62, 4.2, 0], [0, 0, 3.05]]}, {"site": "S", "mean": 4.09, "tensor": [[4.28, 0.82, 0], [-0.82, 4.28, 0], [0, 0, 3.7]]}, {"site": "O1", "mean": -1.42, "tensor": [[-1.07, -0.11, 0], [0.11, -1.07, 0], [0, 0, -2.13]]}, {"site": "O2", "mean": -1.74, "tensor": [[-2.2, -1.02, -0.85], [-0.75, -1.74, -0.51], [-0.61, -0.4, -1.26]]}], "infrared_active_frequencies_cm-1": [87, 98, 149, 246, 305, 421, 461, 576, 654, 1005, 1018, 1201], "permittivity_that_each_adds": [1.26, 0.45, 0.25, 0.05, 1.38, 0.12, 0.13, 0.06, 0.09, 0.03, 0.54, 0.12], "other_optical_frequencies_cm-1": [134, 180, 203, 335, 467, 588, 642, 990, 1021, 1284], "highest_polar_longitudinal_frequency_cm-1": 1289}, "structure": {"cell": {"a": 4.805, "c": 23.699}, "sites": [["K", "3a", 0, 0, 0], ["V", "3b", 0, 0, 0.5], ["S", "6c", 0, 0, 0.2381], ["O", "6c", 0, 0, 0.2993], ["O", "18f", 0.0287, 0.3902, 0.8834]], "relaxed_in": "r²SCAN+U (U = 1 eV on V)", "starting_structure": "a calculated one from the Materials Project"}, "ground_state": {"method": "r²SCAN+U", "program": "dft", "energy_above_hull_meV_per_atom": 0, "magnetic_order": "ferromagnetic", "kind_of_order_is_decided_in_this_method": false}, "notes_on_the_results": {"notes": ["Of the 4.47 that the ions add to the mean permittivity, 1.38 comes from the vibration at 305 cm⁻¹ (kinetic energy 65% V and 31% O), 1.26 from that at 87 cm⁻¹ (85% K) and 0.54 from that at 1018 cm⁻¹ (58% O and 41% S). The polar vibrations' mean frequency, weighted by what each adds and taken over inverse squares, is 136 cm⁻¹.", "The lowest optical vibration's kinetic energy is 85% K, and the highest one's 56% O and 44% S.", "The structure's symmetry forbids piezoelectricity.", "For comparison, the crystal was relaxed again and calculated wholly in PBEsol, with a U of 2.4 eV on V. Its volume there is 1.8% larger. Its gap on the k-mesh is then 1.67 eV. That gives a mean electronic permittivity of 2.99 and a static one of 8.26, with the lowest vibration at 77 cm⁻¹. That relaxation, and any run in PBEsol with phonons or Berry phases, count in this record's times, but not in its values.", "The remaining notes are on the crystal's structure and ground state.", "The magnetic order is undecided, since the lowest states are too close to rank with confidence."]}, "run_times": {"this_property": ["r²SCAN+U finite-difference Γ-point phonons with their ground state (12 atoms, 108 k-points, spin-polarised): 3.3 min on 16 vCPUs (Intel Xeon).", "r²SCAN+U single point with Berry-phase polarisation, 13 runs (12 atoms, 6×6×6 k-mesh, spin-polarised): 10 to 47 s each on 16 vCPUs, summing to 6.4 min.", "HSE06 single point (12 atoms, 32 k-points, spin-polarised): 37 s on 16 vCPUs (Intel Xeon).", "HSE06 DFPT permittivity and Born charges with their ground state (12 atoms, 32 k-points, further k-points of its own for the field's response, spin-polarised): 73 s on 16 vCPUs (AMD EPYC).", "PBEsol+U single point, 5 runs (12 atoms, spin-polarised): from 5 s (32 k-points, light settings) to 13 s (256 k-points) on 4 vCPUs (AMD EPYC), summing to 37 s.", "PBEsol+U search for the lowest filling of the orbitals, 2 runs (12 atoms, 25 k-points, spin-polarised, light settings): 4 to 12 s each on 4 vCPUs (AMD EPYC).", "PBEsol+U relaxation (12 atoms, 64 k-points, spin-polarised, 7 steps): 12 s on 4 vCPUs (AMD EPYC).", "PBEsol+U single point with band energies (12 atoms, 256 k-points, bands at 69 k-points, spin-polarised): 10 s on 16 vCPUs (AMD EPYC).", "PBEsol+U single point with band energies (12 atoms, 256 k-points, bands at 26 k-points, spin-polarised): 15 s on 4 vCPUs (AMD EPYC).", "PBEsol+U DFPT Γ-point phonons, permittivity and Born charges with their ground state (12 atoms, 108 k-points, further k-points of its own for the field's response, spin-polarised): 90 s on 16 vCPUs (Intel Xeon).", "Together these used 3.6 vCPU-hours."]}}